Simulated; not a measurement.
{"formula": "Ba3SrI8", "space_group": "I4/mmm", "property": "Bader charges", "method": {"name": "r²SCAN+rVV10, with Bader's analysis of the density", "program": "our DFT code", "known_error": "In our tests on over 100 crystals, our DFT code's and VASP's mean charges of an element differed by 0.01 e in the median, and by about 0.3 e at most, in perchlorates, where our DFT code's match a calculation with all the electrons."}, "notes": ["A Bader charge is not an oxidation state: in a salt it's usually smaller, and in an alloy it also counts how the atoms share the space.", "Our own script averages the atoms' charges, and gives any maximum of the density on a bond between two like atoms of a non-metal or metalloid to those atoms.", "The values leave out spin–orbit coupling.", "The remaining notes are on the crystal's structure and ground state.", "The gap of a halide in r²SCAN+rVV10 is typically 25 to 35% too narrow, by our tests."], "values": {"mean_charges_e": {"Ba": 1.53, "Sr": 1.6, "I": -0.77}, "mean_basin_volumes_Å3": {"Ba": 29.2, "Sr": 21.6, "I": 51.7}}, "structure": {"cell": {"a": 8.18, "c": 16.354}, "sites": [["Ba", "2a", 0, 0, 0], ["Ba", "4d", 0, 0.5, 0.25], ["Sr", "2b", 0, 0, 0.5], ["I", "16m", 0.2459, 0.2459, 0.3769]], "relaxed_in": "r²SCAN+rVV10", "starting_structure": "a calculated one from the Materials Project"}, "ground_state": {"method": "r²SCAN+rVV10", "program": "our DFT code", "energy_above_hull_meV_per_atom": 43, "magnetic_order": "none"}, "notes_on_the_results": {"notes": ["The basins leave out 5% of the cell, where the density is under 0.001 electrons per bohr³."]}, "run_times": {"this_property": ["Our DFT code, r²SCAN+rVV10 single point with Bader charges (12 atoms, 75 k-points): 42 s on 4 vCPUs (Intel Xeon)."]}}